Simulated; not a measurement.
{"formula": "In2Ti2O7", "space_group": "C2/m", "property": "point defect", "of": {"defect": "Ti on In's site"}, "method": {"name": "r²SCAN supercell at one k-point, searched from several starting structures in PBEsol, relaxed in VASP, given its energies by single points in our DFT code, corrected for its size, and set against HSE06's band edges", "program": "VASP 6.6.1 for the supercells' structures, with our DFT code for their energies, our DFT code for the band edges and the permittivity, and pydefect 0.10.1 for the correction", "known_error": "This sort of defect wasn't checked systematically, but donors' levels deeper than 0.1 eV were 0.4 eV from measured ones on average, and anion vacancies' 0.6 eV; formation energies were 0.5 eV off for Schottky and Frenkel pairs, nearly all in halides, and a like calculation of neutral oxygen vacancies was 0.8 eV off. All those tests but the oxygen vacancies' had VASP's energies for the supercells, and not our DFT code's. The cells weren't relaxed again in our DFT code, which would usually change the energies only slightly. A capture's relaxation and emission peak are more sensitive to that."}, "notes": ["Charges from +1 to −3 were calculated, in a supercell of 66 atoms whose images lie 10.4 Å apart. There, at one mean-value k-point, away from Γ, VASP relaxed 18 defect structures with PBEsol, and then, with r²SCAN, the best at each charge that the defect held. A relaxation stops, often at its first step in the second functional, once it is predicted to gain under 4 meV more in the first or 8 meV in the second, and that gain is counted. One that runs out of steps may have up to 50 meV left. The size correction (after Kumagai and Oba) uses a static permittivity of 10.6 to 18.1 by axis.", "The remaining notes are on the crystal's structure and ground state.", "In a wide-gap oxide of Ti, V, Nb, Ta, Mo or W, the gap in r²SCAN is typically 0 to 15% below the measured edge of absorption, by our tests."], "caution": "Some of these results are doubtful; see the notes after them.", "values": {"host_band_gap_eV": 4.86, "stable_charges": [1, 0], "further_charges_may_be_stable": true, "transition_levels": [{"charges": "+1/0", "above_valence_band_eV": 3.95, "below_conduction_band_eV": 0.91}], "formation_energy_with_fermi_level_at_valence_band_top_eV": {"+1": -3.12, "0": 0.84, "-1": 6.6}, "formation_energy_with_fermi_level_in_mid_gap_eV": -0.69, "growth_for_these_energies": {"favours_the_defect": "most", "chemical_potentials_from_elements_at_0_K_eV": {"Ti": -3.81, "In": 0.0}, "in_equilibrium_with": ["the phases into which the crystal would decompose, in its place", "elemental In", "solid In₂O₃ from the Materials Project", "solid TiO₂ from the Materials Project"]}, "opposite_growth": {"chemical_potentials_from_elements_at_0_K_eV": {"Ti": -7.78, "In": -2.98}, "in_equilibrium_with": ["the phases into which the crystal would decompose, in its place", "O₂ gas at 1000 K and 1 bar", "solid In₂O₃ from the Materials Project", "solid TiO₂ from the Materials Project"], "adds_to_formation_energy_eV": 0.99}, "unpaired_electrons": {"+1": 0, "0": 1}, "capture_of_a_carrier": {"charge_before": 0, "captures": "hole", "zero_phonon_line_eV": 3.95, "relaxation_energy_eV": 0.91, "mean_phonon_energy_meV": 83, "huang_rhys_factor": null, "classical_barrier_to_nonradiative_capture_eV": null, "emission_peak_if_radiative_eV": 3.04, "emission_width_at_300_K_eV": 0.67}}, "structure": {"cell": {"a": 6.493, "b": 9.064, "c": 5.208, "beta": 100.72}, "sites": [["In", "4g", 0, 0.3117, 0], ["Ti", "4i", 0.2501, 0, 0.3994], ["O", "2c", 0, 0, 0.5], ["O", "4i", 0.429, 0, 0.7271], ["O", "8j", 0.2322, 0.1699, 0.2062]], "relaxed_in": "r²SCAN", "starting_structure": "a calculated one, made by putting other elements into a structure from the Materials Project or the Crystallography Open Database and relaxing it with the learned potential PET-OMat"}, "ground_state": {"method": "r²SCAN", "program": "our DFT code", "energy_above_hull_meV_per_atom": 33, "magnetic_order": "none"}, "notes_on_the_results": {"notes": ["Aligned by the mean electrostatic potential, HSE06's valence-band top lies 0.67 eV below r²SCAN's, and its conduction-band bottom 0.39 eV above r²SCAN's, whose gap is 3.80 eV with the supercell's settings. Unless it is said below, a deep level stays put while those edges move, so its depth changes by that edge's shift.", "The formation energies and levels are from single points in our DFT code with r²SCAN, at the same k-point, on the structures that VASP relaxed: the perfect cell's and the defect's at charges of +1, 0 and −1. The elements' energies are our DFT code's too, as the chemical potentials are. The structures, the spins, the orbitals that decide which states count and the relaxation that follows a capture are VASP's. So are r²SCAN's own gap and band edges above, and the energy by which the perfect crystal traps a carrier, which therefore compares only roughly with the energies here.", "At a charge of +1, it has 6 O at 1.90 to 2.07 Å, where In had 6 O at 2.12 to 2.21 Å. At a charge of 0, with one unpaired electron and 83% of the atoms' spin on one Ti, it has 6 O at 2.02 to 2.14 Å, where In had 6 O at 2.12 to 2.21 Å.", "These energies put the crystal 33 meV per atom above its competing phases of other formulas, so it is taken as level with them, which narrows the chemical potentials' range or fixes them.", "At a charge of 0 the defect can capture a hole from the valence-band top, which frees 3.95 eV. The atoms then move, by 1.4 amu^½ Å in mass-weighted distance, and give 0.91 eV to phonons, so the emission peaks at 3.04 eV. Of that relaxation, 0.33 eV is the correction for the cell's size, mostly for the ions' polarisation beyond it. The motion and its forces are only those within the cell. By the forces that set off that motion, the phonons' mean energy is 83 meV. That makes the band 0.65 eV wide at half its height in the cold, and 0.67 eV at 300 K. The classical barrier to capture and the Huang–Rhys factor are too sensitive to the small forces that were left on the initial structure to be given. Any error in HSE06's gap passes into these energies. Stiff modes rule the phonons' mean energy, so a Huang–Rhys factor made from it would be a lower bound. This isn't the light of a transition within Ti's own d or f shells, which wasn't calculated. The hole is taken from its band's edge, though by this method it first traps itself in this crystal, by 0.47 eV, which would lower the zero-phonon line by as much. In our tests in GaN, this method's emission peaks were 0.15 to 0.9 eV too low.", "Where Ti has a partly filled d or f shell, its levels are less sure, since r²SCAN misplaces such a shell. At a charge of −1 a state with two unpaired electrons lay lowest in PBEsol, but had some of its charge in a band. So the one that was kept, with no unpaired electrons, may be an excited state, and that charge more stable than it seems. At a charge of −1 the extra electrons spread widely from each of the search's usual starting structures that settled in PBEsol, whose conduction band lies too low. So four distorted starting structures were relaxed again at a k-point where that band lies 0.09 eV higher. None gave a settled structure with those electrons localised in the gap. A DX centre isn't ruled out.", "O₂ is taken as no richer than at 1000 K and 1 bar, and all else is at 0 K. With the Fermi level less than 3.12 eV above the valence-band top its energy is below zero, so it would form until it had pushed the Fermi level back.", "At a charge of −1, where it isn't stable, the last carriers may be the band's own, which only so small a cell holds near the defect. Each charge's spin was chosen at a k-point that splits degenerate levels, and in PBEsol unless another came close there, so a higher one may be the true one. Only the nearest neighbours are listed, so longer bonds may be left out. In such a compound of Ti, HSE06's gap may be too wide as well as too narrow, and the levels' depths err with it. The edges' error also passes into the formation energies of charged states, and of those with a shallow or localised carrier."]}, "run_times": {"this_property": ["Our DFT code, r²SCAN single point (11 atoms, 64 k-points): 7 s on 4 vCPUs (AMD EPYC).", "Our DFT code, HSE06 single point with band energies (11 atoms, 36 k-points, bands at 5 k-points): 35 s on 16 vCPUs (AMD EPYC).", "Our DFT code, r²SCAN single point with band energies (11 atoms, 144 k-points, bands at 4 k-points): 9 s on 4 vCPUs (AMD EPYC).", "Our DFT code, r²SCAN DFPT Γ-point phonons, permittivity and Born charges with their ground state (11 atoms, 64 k-points, further k-points of its own for the field's response): 20 s on 16 vCPUs (AMD EPYC).", "pydefect, finite-size charge corrections, 21 runs: 2 to 4 s each on 4 vCPUs (AMD EPYC), summing to 54 s.", "Our DFT code, r²SCAN single point, 4 runs (66 atoms, 1 k-point): from 27 s (charged cell) to 66 s on 4 vCPUs (Intel Xeon), summing to 3.1 min.", "Its runs, timed or not, include those on the perfect crystal, and any on an element, but not those behind its hull of competing phases."]}}